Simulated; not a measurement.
{"formula": "KTaO3", "space_group": "Pm-3m", "property": "the gap in a hybrid that is tuned to an exact condition in this crystal", "method": {"name": "an optimally tuned hybrid, starting from the crystal as relaxed in r²SCAN", "program": "Our DFT code; Quantum ESPRESSO 7.5 and the patched development version 8.0dev_s227 for the tuning; Wannier90 4.0.3", "run_in": "an optimally tuned hybrid with spin–orbit coupling", "in_general": "It is a PBE-based variant of Wing et al.'s hybrid (arXiv:2012.03278). Exact exchange has a share 1/ε∞ at long range. At short range it is tuned until removing an electron from a valence Wannier function costs its level's depth. Elements beyond Ni bring spin–orbit coupling. On 16 simple solids' measured cells, ours missed measured gaps by 0.13 eV on average, 0.4 at worst, allowing for omitted zero-point motion. Quantum ESPRESSO gives the energies, Wannier90 the function, pydefect the images' term and our DFT code the bands. Our own scripts find the share and the function's level and spread, and take spin–orbit coupling and off-mesh edges from a simpler hybrid.", "caveats": ["With r²SCAN's permittivity in place of a hybrid's, this version's gaps lay 0.1 eV under the published method's on average in 16 solids, and 0.3 eV under at most."]}, "notes": ["The crystal as relaxed in r²SCAN was calculated, with no atom moved, in a hybrid based on PBE whose share of exact exchange changes smoothly with the distance between electrons, from one value to another, and is half-way at 1.3 Å. That distance, set by a range parameter of 0.2 per bohr, is held fixed. Quantum ESPRESSO and Wannier90 tuned the share, and our DFT code gave the bands.", "The share at short range was tuned on a Wannier function of the topmost isolated valence bands (9 per formula unit), the one whose mean level was highest in a first trial. Its centre is at O, and its spread is 1.22 Å².", "None of the solids behind this hybrid's stated error has an element beyond Ba, so its error here may be larger."], "structure": {"cell": {"a": 3.99}, "sites": [["K", "1a", 0, 0, 0], ["Ta", "1b", 0.5, 0.5, 0.5], ["O", "3c", 0, 0.5, 0.5]], "relaxed_in": "r²SCAN", "starting_structure": "a measured one from the Crystallography Open Database"}, "values": {"band_gap_by_the_optimally_tuned_hybrid_in_eV": 3.94, "excess_of_the_least_direct_gap_over_the_band_gap_by_the_optimally_tuned_hybrid_in_eV": 0.56, "tuned_share_of_exact_exchange_at_short_range_in_%": 24.2, "spread_of_the_Wannier_function_that_it's_tuned_on_in_Å²": 1.22}, "notes_on_the_results": {"notes": ["At long range the share is 20.4%, the inverse of the electronic permittivity, which by perturbation theory in r²SCAN is 4.91.", "In exact theory, taking an electron out of the highest filled level costs just that level's depth. A solid's bands are too spread out to show whether a hybrid obeys this, so it is asked of the function. In a cell of 45 atoms, with 0.51 eV added for the hole's periodic images, taking the electron out cost 0.01 eV more than the depth at a share of 24%, and 0.15 eV less than the depth at a share of 28%. A straight line through those gives the tuned share, 24.2%. An error of a tenth in the images' term would move that by 1.3 points.", "Band gap in the tuned hybrid, with spin–orbit coupling: 3.94 eV, indirect, from R to Γ. The least direct gap is 4.50 eV, at Γ. Without the coupling the band gap is 4.08 eV."]}, "run_times": {"this_calculation": ["Our DFT code, r²SCAN DFPT permittivity and Born charges with their ground state (5 atoms, 128 k-points, 128-point k-mesh for the field's response in a reduced basis): 72 s on 4 vCPUs (Intel Xeon).", "pydefect, image-charge correction: 1 s on 4 vCPUs (AMD EPYC).", "Our DFT code, PBE-based global hybrid single point (5 atoms, 128 k-points): 6 s on 16 vCPUs (AMD EPYC).", "Our DFT code, range-separated hybrid single point (5 atoms, 128 k-points): 7 s on 16 vCPUs (AMD EPYC).", "Our DFT code, PBE-based global hybrid+SOC single point (5 atoms, 128 k-points): 18 s on 16 vCPUs (Intel Xeon)."]}}